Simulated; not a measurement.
{"formula": "BaCo2(PO4)2", "space_group": "P-3", "property": "lattice thermal conductivity", "of": {"temperature_K": 300}, "method": {"name": "harmonic phonons by finite displacements in r²SCAN+U", "program": "Our DFT code for the forces and phonopy 4.13 for the interpolation, with our own scripts for the force constants and sums", "known_error": "In our tests of r²SCAN, 11 of 136 crystals with a measured structure had an imaginary mode, and in 7 crystals whose lowest mode was at 20i to 73i cm⁻¹, VASP's lay within 9 cm⁻¹ of it."}, "notes": ["The remaining notes are on the crystal's structure and ground state.", "A real form can lie above another if it is made at high pressure or temperature. DFT can also misrank two forms, as r²SCAN puts rutile above anatase, and hcp Co above bcc.", "In our tests on oxides, the gap in r²SCAN with a U missed measured ones by 0.5 eV on average, and was about as often too wide as too narrow.", "r²SCAN+U can choose the wrong magnetic order, or give one to a crystal that really has none."], "caution": "Some of these results are doubtful; see the notes after them.", "values": {"conductivity_W_per_m_K": null}, "structure": {"cell": {"a": 5.341, "c": 8.11}, "sites": [["Ba", "1a", 0, 0, 0], ["Co", "2d", "1/3", "2/3", 0.3083], ["P", "2d", "1/3", "2/3", 0.7287], ["O", "2d", "1/3", "2/3", 0.5432], ["O", "6g", 0.0381, 0.4302, 0.7979]], "relaxed_in": "r²SCAN+U (U = 2.3 eV on Co)", "starting_structure": "a calculated one from the Materials Project"}, "ground_state": {"method": "r²SCAN+U", "program": "our DFT code", "energy_above_hull_meV_per_atom": 24, "magnetic_order": "antiferromagnetic"}, "notes_on_the_results": {"notes": ["No conductivity was calculated, since the Boltzmann equation needs every phonon to be real.", "There are imaginary modes at 1 of the 4 wavevectors that were calculated. The lowest calculated mode is 19i cm⁻¹ at L. It has 43% of its kinetic energy on Ba, 30% on O and 20% on Co, and moves the atoms mostly perpendicular to c. O moves furthest. So the crystal would probably distort at 0 K, unless zero-point motion prevents it. Heat can make such a structure stable, which harmonic phonons can't show.", "The remaining notes are on the crystal's structure and ground state.", "The crystal lies 24 meV per atom above another structure of this formula, a measured one (COD 2007824) in space group R-3."]}, "run_times": {"this_property": ["Our DFT code, r²SCAN+U single point (13 atoms, 72 k-points, spin-polarised): 37 s on 4 vCPUs (AMD EPYC).", "Our DFT code, r²SCAN+U single point, 63 runs (spin-polarised): from 13 s (13 atoms, 72 k-points) to 42 s (26 atoms, 36 k-points) on 16 vCPUs (AMD EPYC), summing to 32 min.", "Our DFT code, PBEsol+U single point, 5 runs (13 atoms, spin-polarised): from 11 s (48 k-points) to 35 s (192 k-points) on 4 vCPUs (AMD EPYC), summing to 84 s.", "Our DFT code, PBEsol+U search for the lowest filling of the orbitals, 2 runs (13 atoms, 18 k-points, spin-polarised, light settings): 13 to 30 s each on 4 vCPUs (AMD EPYC).", "Our DFT code, PBEsol+U relaxation (13 atoms, 48 k-points, spin-polarised, 6 steps): 36 s on 4 vCPUs (AMD EPYC).", "Our DFT code, PBEsol+U single point with band energies (13 atoms, 192 k-points, bands at 53 k-points, spin-polarised): 18 s on 16 vCPUs (AMD EPYC).", "Our DFT code, PBEsol+U single point with band energies, 2 runs (13 atoms, 192 k-points, spin-polarised): 53 s (bands at 7 k-points) and 61 s (bands at 14 k-points) on 4 vCPUs (AMD EPYC).", "Our DFT code, PBEsol+U DFPT permittivity and Born charges with their ground state (13 atoms, 48 k-points, spin-polarised): 82 s on 16 vCPUs (AMD EPYC).", "phonopy, phonon spectrum and thermal properties from given force constants (13 atoms): 6 s on 4 vCPUs (AMD EPYC).", "phonopy, phonon density of states from given force constants (13 atoms): 4 s on 4 vCPUs (AMD EPYC).", "Together these used 9.2 vCPU-hours."]}}